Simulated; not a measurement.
{"formula": "Ca3OTe2", "space_group": "C2/c", "property": "spin–orbit splittings at the band edges", "method": {"name": "r²SCAN with spin–orbit coupling", "program": "dft", "known_error": "In our tests on 11 semiconductors with no atom heavier than tellurium, r²SCAN's split-off energies were typically 5% under the measured ones (in Carrier and Wei, arXiv:cond-mat/0403409), while its gaps are usually too narrow, and its spin splittings have had only one test against measurement (Sakano et al., arXiv:1205.3005)."}, "notes": ["The bands, and so the gap, were made self-consistent with spin–orbit coupling, with no atom moved.", "The crystal has an inversion, which with time reversal keeps every level twofold, so no band's spins are split.", "The remaining notes are on the crystal's structure and ground state.", "The gap in r²SCAN+rVV10 is typically 20 to 30% too narrow, by our tests.", "With spin–orbit coupling a gap in r²SCAN+rVV10 is usually too narrow, so it needn't be nearer the real one than the gap without."], "caution": "The crystal's structure or ground state is in some doubt; see the notes after the results.", "structure": {"cell": {"a": 6.601, "b": 13.283, "c": 14.732, "beta": 93.38}, "sites": [["Ca", "4e", 0, 0.0005, 0.25], ["Ca", "4e", 0, 0.4124, 0.25], ["Ca", "8f", 0.2011, 0.3377, 0.8645], ["Ca", "8f", 0.2412, 0.0932, 0.5425], ["O", "8f", 0.229, 0.4998, 0.8338], ["Te", "8f", 0.2226, 0.2023, 0.3472], ["Te", "8f", 0.2419, 0.1057, 0.9262]], "relaxed_in": "r²SCAN+rVV10", "starting_structure": "a calculated one from the Alexandria database"}, "values": {"r²SCAN_gap_without_the_coupling_eV": 2.76, "r²SCAN_gap_with_the_coupling_eV": 2.54, "valence_top_at": "Γ", "conduction_bottom_at": "Γ", "valence_spin_splitting_meV": 0, "valence_spin_splitting_coefficient_α_eV_Å": 0, "conduction_spin_splitting_meV": 0, "conduction_spin_splitting_coefficient_α_eV_Å": 0}, "ground_state": {"method": "r²SCAN+rVV10", "program": "dft", "energy_above_hull_meV_per_atom": 61, "magnetic_order": "none"}, "notes_on_the_results": {"notes": ["Without the coupling, neither edge is a threefold level that lies clear of the other bands, so no split-off energy is given.", "The remaining notes are on the crystal's structure and ground state.", "The ground state's band edges weren't searched for again with spin–orbit coupling, so its gap with that may be too wide."]}, "run_times": {"this_property": ["r²SCAN single point (24 atoms, 16 k-points): 24 s on 4 vCPUs (AMD EPYC).", "r²SCAN single point (24 atoms, 75 k-points): 17 s on 16 vCPUs (AMD EPYC).", "r²SCAN single point with band energies, 2 runs (24 atoms, 16 k-points): 14 s (bands at 13 k-points) and 24 s (bands at 34 k-points) on 16 vCPUs (AMD EPYC).", "r²SCAN+SOC single point with band energies (24 atoms, 16 k-points, with a search for the band edges over many further k-points): 32 s on 16 vCPUs (AMD EPYC).", "Together these used 25 vCPU-minutes."]}}